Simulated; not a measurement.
{"material": "amorphous Al₃O₃N", "defect": "Al vacancy", "method": "These results are calculated by density functional theory, in the hybrid HSE06 unless a key names another functional. The film is modelled by 6 periodic cells, with no surface, which were chosen from 12 for a low energy and a wide gap. First the learned potential PET-MAD-S 1.6 quenched them from the melt at about 60 K/ps, with springs to keep hot anions from pairing. r²SCAN then aged each by keeping whichever of over 100 local disturbances lowered it, and r²SCAN+rVV10 relaxed it to zero stress. Plain r²SCAN then relaxed its atoms once more. Each site is a random Al atom of a cell. The film only relaxes about the defect, and isn't melted or annealed with it. The search can move the defect by a bond or more, and to another place at each charge. Our plane-wave PAW DFT code relaxed each charge at fixed volume and spin, first in r²SCAN (500 eV) from distorted starts and from the neighbouring charges' structures, and then in HSE06 (450 eV) from the best of those, at the k-point (¼, ¼, ¼), with Γ too for the band edges. Spin–orbit coupling and zero-point motion are left out. Charged cells have Kumagai and Oba's correction, and vertical levels that of Gake et al., both in our own code, with the film's dielectric constants from perturbation theory in r²SCAN, at Γ in one to three of its cells.", "known_error": "In our tests, mostly on vacancies, H and main-group guests in oxides and nitrides, a site's thermodynamic level in HSE06 moved by 0.05 eV in VASP at the same structures (root mean square), by 0.2 in a cell four times as large, and by 0.2 with 60% more starts, which moved a mean of six sites by 0.1. Most hardly moved, and a few by 1 eV or more. Those starts moved HSE06's vertical levels by 0.4 eV, and formation energies in both HSE06 and r²SCAN by 0.2, apart from two sites in Si₃N₄. Where we compared them, HSE06's gaps of such cells lay from about 1.5 eV under measured ones (SiO₂ and AlN) to about 1 over (Nb₂O₅), so whether a level near an edge is in a real film's gap isn't settled.", "check_against_measurements": "We found no measured level of an identified defect in an amorphous nitride. In HSE06, eleven vertical levels in amorphous oxides were 0.9 eV from measured absorption, photoemission and detrapping energies (root mean square), which misses our bar of 0.6, though an absorption also has the attraction that these leave out. The error in a change was 1.2 eV, against 2.1 for predicting none. HSE06's thermodynamic levels in two silicate glasses failed against redox potentials in melts: under 80% of pairs were in order, and changes were worse than predicting none. A melt compensates each charge and these cells don't, and the errors follow the defect's charge, by about 1 eV for each unit.", "definitions": "A level is the Fermi level at which two relaxed charges are equal in energy, whatever barrier lies between them. A vertical level keeps the atoms of its first charge, and has no attraction between electron and hole. Each method's edges are its own highest filled and lowest empty levels of the same cell with nothing added. They can be tail states, and they and the film's own traps can lie on the miscoordinated atoms that a fast quench leaves. U is the level at which a charge gains an electron less that at which it loses one. It is given only at sites where every carrier is on or beside the defect, so its mean needn't be the difference of the mean levels. A carrier counts as spread if under about half of it lies in a sphere of 15 atoms' volume. So small a cell can't hold a shallow, hydrogen-like state. A state with no unpaired electron is spin-restricted. Each method has its own state of each charge, which is the lowest that it found, except that one with a spread carrier has to be 0.7 eV lower to count, and one with a carrier trapped elsewhere 0.5 eV. Charges that weren't tried can be lower, as the film itself can trap further carriers. A bond is any contact within 0.45 Å of the covalent radii's sum that no third atom bridges at over 80°. Formation energies have the Fermi level at the method's own valence edge, and exchange atoms with fcc Al. They leave out what the glass itself gained, where undoing the defect shows a gain. An atom's spin or share is that in its Voronoi cell.", "charges_tried": ["−1", "−2", "−3"], "site": "1 of 6", "place_angstrom": [9.36, 4.03, 6.96], "bonds_of_the_Al_that_was_there_in_r2scan": "O at 1.76, N at 1.79, N at 1.84, O at 1.86 Å", "the_host_cells_atoms_by_number_of_bonds_in_r2scan": {"Al": {"4": 28, "5": 18, "6": 2}, "N": {"4": 16}, "O": {"3": 42, "4": 6}}, "structure_before_relaxing_made_from_the_r2scan_host": {"lattice_angstrom": [[10.774, 0.157, -0.122], [0.156, 10.521, -0.106], [-0.125, -0.107, 10.393]], "positions_angstrom": {"Al1": [5.99, 8.97, 6.45], "Al2": [10.01, 6.45, 3.83], "Al3": [9.03, 1.43, 5.79], "Al4": [8.91, 4.78, 9.29], "Al5": [5.64, 1.36, 5.29], "Al6": [7.68, 0.82, 0.96], "Al7": [2.91, 2.69, 2.61], "Al8": [1.27, 5.14, 8.08], "Al9": [4.89, 2.21, 9.53], "Al10": [9.44, 9.03, 2.05], "Al11": [3.37, 8.53, 4.75], "Al12": [6.07, 7.65, 3.89], "Al13": [5.68, 3.26, 1.41], "Al14": [7.52, 6.14, 5.97], "Al15": [10.36, 1.23, 1.78], "Al16": [0.39, 3.53, 4.42], "Al17": [7.42, 10.26, 3.69], "Al18": [6.94, 5.5, 3.08], "Al19": [7.24, 8.26, 1.04], "Al20": [1.81, 1.63, 10.02], "Al21": [9.11, 9.63, 8.13], "Al22": [4.69, 8.65, 9.72], "Al23": [5.06, 0.33, 1.96], "Al24": [8.85, 3.89, 2.1], "Al25": [1.78, 0.96, 4.71], "Al26": [5.54, 5.31, 9.24], "Al27": [4.84, 6.03, 6.11], "Al28": [10.25, 7.15, 7.22], "Al29": [6.33, 3.28, 6.9], "Al30": [2.38, 6.76, 10.2], "Al31": [2.74, 8.06, 7.6], "Al32": [7.39, 7.44, 8.73], "Al33": [1.24, 9.18, -0.06], "Al34": [1.91, 7.12, 2.56], "Al35": [1.87, 6.08, 5.5], "Al36": [10.3, 6.59, 0.78], "Al37": [6.49, 0.01, 8.87], "Al38": [3.19, 3.37, 5.77], "Al39": [1.0, 2.23, 6.86], "Al40": [0.38, 3.56, 1.07], "Al41": [0.56, 10.11, 7.22], "Al42": [9.68, 1.63, 9.02], "Al43": [2.33, 10.33, 2.22], "Al44": [8.98, 8.81, 5.14], "Al45": [3.57, 0.42, 7.5], "Al46": [3.39, 4.56, 0.68], "Al47": [4.64, 7.42, 1.71], "N48": [1.4, 6.79, 7.15], "N49": [10.15, 3.0, 5.73], "N50": [7.06, 8.84, 4.82], "N51": [2.11, 2.83, 4.29], "N52": [2.14, 3.19, 0.93], "N53": [9.74, 4.83, 0.56], "N54": [3.16, 6.29, 1.48], "N55": [6.66, 8.75, 9.76], "N56": [10.15, 5.36, 7.97], "N57": [4.9, 3.92, 10.24], "N58": [5.91, 1.47, 0.71], "N59": [2.81, 8.33, 9.42], "N60": [6.42, 7.02, 2.15], "N61": [4.21, 7.85, 6.32], "N62": [7.74, 9.84, 1.96], "N63": [6.2, 5.98, 4.72], "O64": [4.31, 3.71, 2.37], "O65": [7.42, 9.76, 7.37], "O66": [1.89, 8.7, 1.81], "O67": [4.75, -0.51, 8.6], "O68": [4.79, 9.22, 1.15], "O69": [10.84, 9.83, 8.81], "O70": [1.8, 3.84, 6.99], "O71": [7.35, 5.7, 9.3], "O72": [8.72, 5.33, 3.31], "O73": [2.31, 5.14, 9.49], "O74": [9.72, 8.23, 3.62], "O75": [10.38, 10.09, 1.11], "O76": [4.94, 2.91, 5.73], "O77": [0.61, 7.18, 10.34], "O78": [9.13, 6.86, 5.64], "O79": [7.71, 4.49, 6.58], "O80": [4.86, 6.79, 9.92], "O81": [5.05, 10.56, 6.09], "O82": [8.79, 0.1, 4.65], "O83": [4.45, 8.07, 3.44], "O84": [2.8, 10.04, 4.12], "O85": [5.85, 0.78, 3.61], "O86": [10.16, 8.96, 6.5], "O87": [1.85, 0.24, 0.53], "O88": [3.33, 1.58, 9.03], "O89": [7.06, 4.02, 2.12], "O90": [2.33, 9.75, 7.17], "O91": [3.51, 1.04, 2.34], "O92": [2.07, 7.37, 4.32], "O93": [0.46, 5.27, 4.8], "O94": [2.72, 1.62, 6.4], "O95": [0.7, 1.71, 8.53], "O96": [9.4, 0.74, 7.43], "O97": [7.26, 1.95, 5.84], "O98": [10.54, 3.45, 2.64], "O99": [5.31, 4.86, 7.5], "O100": [0.86, 0.83, 3.06], "O101": [0.33, 6.33, 2.46], "O102": [8.96, 7.67, 1.02], "O103": [6.68, 7.24, 7.11], "O104": [3.39, 5.18, 5.51], "O105": [10.62, 2.14, 0.23], "O106": [0.5, 0.65, 5.9], "O107": [8.19, 0.52, 9.65], "O108": [8.87, 3.16, 8.53], "O109": [6.04, 1.97, 8.24], "O110": [8.69, 1.96, 1.89], "O111": [9.06, 7.84, 8.43]}}, "gap_in_hse06_ev": 4.67, "gap_in_r2scan_ev": 3.72, "levels": [{"charges": "−1/−2", "above_valence_edge_in_hse06_ev": 2.17, "below_conduction_edge_in_hse06_ev": 2.5, "above_valence_edge_in_r2scan_ev": 1.45}, {"charges": "−2/−3", "above_valence_edge_in_hse06_ev": 2.68, "below_conduction_edge_in_hse06_ev": 1.99, "above_valence_edge_in_r2scan_ev": 2.04}], "vertical_levels": [{"from_charge": "−1", "to_charge": "−2", "above_valence_edge_in_hse06_ev": 3.28, "below_conduction_edge_in_hse06_ev": 1.39}, {"from_charge": "−2", "to_charge": "−1", "above_valence_edge_in_hse06_ev": 0.98, "below_conduction_edge_in_hse06_ev": 3.68}, {"from_charge": "−2", "to_charge": "−3", "above_valence_edge_in_hse06_ev": 4.2, "below_conduction_edge_in_hse06_ev": 0.47}, {"from_charge": "−3", "to_charge": "−2", "above_valence_edge_in_hse06_ev": 1.5, "below_conduction_edge_in_hse06_ev": 3.17}], "u_by_charge_in_hse06_ev": {"−2": 0.51}, "states_in_hse06": [{"charge": "−1", "unpaired_electrons": 2, "carriers": "on or beside the defect", "lowest_of_the_charges_tried_at_fermi_levels": "below 2.17 eV", "formation_energy_in_r2scan_ev": 8.14, "correction_included_in_hse06_ev": 0.32, "atoms_with_most_spin": [{"atom": "N56", "spin": 0.88, "from_where_the_vacancy_was_made_angstrom": 2.0, "bonds": "Al at 1.89, Al at 1.91, Al at 1.97 Å"}, {"atom": "N49", "spin": 0.83, "from_where_the_vacancy_was_made_angstrom": 2.0, "bonds": "Al at 1.89, Al at 1.89, Al at 1.96 Å"}, {"atom": "O106", "spin": 0.13, "from_where_the_vacancy_was_made_angstrom": 3.9, "bonds": "Al at 1.82, Al at 1.82, Al at 2.02, Al at 2.08 Å"}], "unpaired_electrons_tried_in_either_method": [0, 2], "starts": {"HSE06": 1, "r²SCAN": 21}, "largest_force_ev_per_angstrom": 0.037, "relaxed_positions_of_atoms_that_moved_over_0.15_angstrom": {"Al3": [9.18, 1.36, 5.74], "Al4": [8.74, 4.7, 8.96], "Al5": [5.7, 1.51, 5.39], "Al14": [7.52, 6.0, 6.15], "Al16": [0.45, 3.55, 4.27], "Al26": [5.45, 5.42, 9.29], "Al29": [7.3, 2.86, 7.44], "N49": [10.28, 2.89, 5.56], "N53": [9.68, 4.82, 0.38], "N56": [10.27, 5.41, 8.1], "O75": [10.3, 10.17, 1.22], "O79": [7.74, 4.55, 7.11], "O80": [4.81, 6.83, 10.21], "O97": [7.43, 1.93, 5.93], "O99": [4.88, 5.36, 7.68], "O108": [8.6, 2.93, 8.72], "O109": [6.15, 1.8, 8.34]}}, {"charge": "−2", "unpaired_electrons": 1, "carriers": "on or beside the defect", "lowest_of_the_charges_tried_at_fermi_levels": "above 2.17 eV and below 2.68 eV", "formation_energy_in_r2scan_ev": 9.59, "correction_included_in_hse06_ev": 1.07, "atoms_with_most_spin": [{"atom": "N49", "spin": 0.82, "from_where_the_vacancy_was_made_angstrom": 2.0, "bonds": "Al at 1.88, Al at 1.89, Al at 1.95 Å"}, {"atom": "O106", "spin": 0.13, "from_where_the_vacancy_was_made_angstrom": 3.9, "bonds": "Al at 1.81, Al at 1.81, Al at 2.07, Al at 2.07 Å"}], "other_minima": [{"uncorrected_energy_over_this_in_hse06_ev": 0.13, "unpaired_electrons": 1}, {"uncorrected_energy_over_this_in_hse06_ev": 0.16, "unpaired_electrons": 1}], "unpaired_electrons_tried_in_either_method": [1], "starts": {"HSE06": 4, "r²SCAN": 11}, "largest_force_ev_per_angstrom": 0.009, "relaxed_positions_of_atoms_that_moved_over_0.15_angstrom": {"Al3": [9.19, 1.35, 5.74], "Al4": [8.83, 4.71, 8.94], "Al5": [5.71, 1.5, 5.38], "Al14": [7.52, 5.99, 6.14], "Al29": [7.31, 2.86, 7.43], "Al36": [10.23, 6.55, 0.61], "N49": [10.28, 2.89, 5.57], "N53": [9.65, 4.78, 0.42], "N56": [10.27, 5.43, 8.12], "O79": [7.66, 4.53, 7.06], "O80": [4.83, 6.83, 10.22], "O97": [7.43, 1.9, 5.93], "O99": [4.87, 5.38, 7.69], "O104": [3.38, 5.24, 5.37], "O108": [8.59, 2.93, 8.71], "O109": [6.14, 1.79, 8.34]}}, {"charge": "−3", "unpaired_electrons": 0, "lowest_of_the_charges_tried_at_fermi_levels": "above 2.68 eV", "formation_energy_in_r2scan_ev": 11.64, "correction_included_in_hse06_ev": 2.19, "Al_atoms_that_moved_over_1.2_angstrom_and_may_have_moved_the_defect": 1, "unpaired_electrons_tried_in_either_method": [0], "starts": {"HSE06": 2, "r²SCAN": 7}, "largest_force_ev_per_angstrom": 0.018, "relaxed_positions_of_atoms_that_moved_over_0.15_angstrom": {"Al3": [9.39, 1.29, 5.67], "Al4": [8.84, 4.72, 8.94], "Al5": [5.71, 1.54, 5.42], "Al6": [7.88, 0.73, 1.01], "Al10": [9.31, 9.08, 2.19], "Al14": [7.5, 5.98, 6.16], "Al15": [10.32, 1.49, 1.92], "Al29": [7.4, 2.82, 7.4], "Al33": [1.43, 9.14, -0.19], "Al36": [10.23, 6.62, 0.62], "Al39": [0.95, 2.49, 6.92], "Al40": [0.35, 3.62, 0.92], "Al44": [8.88, 8.71, 5.2], "N49": [10.38, 2.83, 5.55], "N53": [9.66, 4.84, 0.43], "N56": [10.28, 5.43, 8.13], "N62": [7.51, 9.82, 2.04], "O70": [1.91, 3.97, 6.96], "O75": [9.96, 10.41, 1.36], "O79": [7.63, 4.52, 7.1], "O80": [4.85, 6.81, 10.24], "O85": [5.86, 0.9, 3.71], "O94": [2.51, 1.6, 6.39], "O95": [0.71, 1.87, 8.56], "O97": [7.46, 1.87, 5.9], "O99": [4.83, 5.45, 7.7], "O104": [3.38, 5.27, 5.33], "O106": [0.37, 0.25, 5.68], "O107": [8.27, 0.37, 9.65], "O108": [8.63, 2.94, 8.72], "O109": [6.19, 1.79, 8.33], "O110": [8.61, 2.1, 1.9]}}]}